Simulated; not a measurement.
{"formula": "BaSrGa3", "space_group": "Cmcm", "property": "orbital make-up of the electronic states", "method": {"name": "r²SCAN, with Löwdin's projections of the states", "program": "our DFT code", "known_error": "In our tests on 61 crystals, our DFT code and VASP agreed within 0.05 eV on a centre and 1 point on a share nine times in ten, but another choice of orbitals often changes a share by 10 to 60% of itself, and typically moves a centre by 0.1 eV, or by 0.3 for an early metal's d and 0.7 for a metal's p."}, "notes": ["Our DFT code projects the states on free atoms' orbitals, made orthogonal by Löwdin's method, and our own script averages over energy, so counts and shares are approximate.", "A shell's centre is the mean energy of the middle 80% of its filled states, over all its element's atoms, and its marks are the means around their 10% and 90% points. Its count includes its share of the bonds, so a formally empty shell has one too.", "Energies are from the Fermi level, and states are counted down to −17 eV. A shell may have gaps between its marks, so its centre is a mean and needn't be a level. Weight in a distant band can pull a mark far out, and the centre too.", "Densities of states are of both spins, and are converged to about 5%, except beside narrow peaks and in dips. Those at the Fermi level are averaged over about 0.1 eV, so beside a steep edge they take in its tail.", "The rest of the states lies in shells that aren't named, such as most elements' outer s, or in no orbital, as between the atoms. Most metals' empty p shells aren't projected on, so their neighbours' counts and shares take in part of that weight.", "The empty d shells of Ba and Sr are projected on for the shares, and not for the counts.", "The d shells of Ba and Sr are wide enough to take in part of the neighbours' states, so their weight at the Fermi level can be too high.", "These states are calculated without spin–orbit coupling, which would split Ba 5p."], "values": {"filled_shells": {"Ba 5p": {"electrons_per_atom": 5.9, "centre_eV": -14.04, "lower_mark_eV": -14.3, "upper_mark_eV": -13.9}, "Ga 4s": {"electrons_per_atom": 1.2, "centre_eV": -6.15, "lower_mark_eV": -8.3, "upper_mark_eV": -2.7}, "Ga 4p": {"electrons_per_atom": 2.7, "centre_eV": -1.9, "lower_mark_eV": -6.3, "upper_mark_eV": -0.3}}, "states_at_the_fermi_level_per_eV_per_atom": 0.69, "mean_states_per_eV_per_atom_in_ranges_from_the_fermi_level": {"−1.5 to 0 eV": 0.68, "−0.3 to 0 eV": 0.58, "0 to 0.3 eV": 0.53, "0 to 1.5 eV": 0.53}, "shares_at_the_fermi_level_percent": {"Ga 4p": 58, "Ba 5d": 21, "Sr 4d": 16, "Ga 4s": 1, "the rest": 5}, "states_at_the_fermi_level_per_eV_per_atom_of_its_element": {"Ba 5d": 0.71, "Sr 4d": 0.54, "Ga 4s": 0.009, "Ga 4p": 0.67}}, "structure": {"cell": {"a": 4.846, "b": 28.187, "c": 4.362}, "sites": [["Ba", "4c", 0, 0.1975, 0.25], ["Sr", "4c", 0, 0.9346, 0.25], ["Ga", "4c", 0, 0.3432, 0.25], ["Ga", "4c", 0, 0.5219, 0.25], ["Ga", "4c", 0, 0.6103, 0.25]], "relaxed_in": "r²SCAN", "starting_structure": "a calculated one from the Alexandria database"}, "ground_state": {"method": "r²SCAN", "program": "our DFT code", "energy_above_hull_meV_per_atom": 20, "magnetic_order": "none"}, "notes_on_the_results": {"notes": ["Within 1.5 eV of the Fermi level the density of states, per eV and atom and averaged over about 0.1 eV, is highest (0.91) at −0.45 eV. It stays above half of that from −1.38 to +0.18 eV. Within 1.5 eV of the Fermi level it is lowest (0.39) at +0.35 eV."]}, "run_times": {"this_property": ["Our DFT code, r²SCAN single point with density of states, 2 runs (10 atoms, 8×8×8 k-mesh, 2,940-point k-mesh for the density of states): 61 to 70 s each on 16 vCPUs (AMD EPYC).", "Of these, the runs added for the analysis of the shells (methods run: r²SCAN) used 19 vCPU-minutes.", "Of these, the runs added for the analysis of the Fermi level (methods run: r²SCAN) used 16 vCPU-minutes.", "A calculation may also rest on runs that weren't added for it."]}}